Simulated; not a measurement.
{"formula": "Ge2ON2", "space_group": "Cmc2_1", "property": "point defect", "of": {"defect": "O on N's site"}, "method": {"name": "r²SCAN supercell at one k-point, searched from several starting structures in PBEsol, corrected for its size, and set against HSE06's band edges", "program": "VASP 6.6.1, with our DFT code for the band edges and the permittivity, and pydefect 0.10.1 for the correction", "known_error": "This sort of defect wasn't checked systematically, but donors' levels deeper than 0.1 eV were 0.4 eV from measured ones on average, and anion vacancies' 0.6 eV; formation energies were 0.5 eV off for Schottky and Frenkel pairs, nearly all in halides, and a like calculation of neutral oxygen vacancies was 0.8 eV off."}, "notes": ["Charges from +1 to −1 were calculated, in a supercell of 60 atoms whose images lie 9.8 Å apart. There, at one mean-value k-point, away from Γ, VASP relaxed twelve defect structures with PBEsol, and then, with r²SCAN, the best at each charge that the defect held. A relaxation stops, often at its first step in the second functional, once it is predicted to gain under 4 meV more in the first or 8 meV in the second, and that gain is counted. One that runs out of steps may have up to 50 meV left. The size correction (after Kumagai and Oba) uses a static permittivity of 6.6 to 7.6 by axis.", "The remaining notes are on the crystal's structure and ground state.", "The gap in r²SCAN is typically 20 to 30% too narrow, by our tests."], "caution": "Some of these results are doubtful; see the notes after them.", "structure": {"cell": {"a": 9.33, "b": 5.775, "c": 5.124}, "sites": [["Ge", "8b", 0.1751, 0.1542, 0], ["O", "4a", 0, 0.2404, 0.0817], ["N", "8b", 0.2083, 0.1283, 0.6508]], "relaxed_in": "r²SCAN", "starting_structure": "a measured one from the Crystallography Open Database"}, "values": {"host_band_gap_eV": 4.43, "stable_charges": null, "transition_levels": [{"charges": "+1/0", "above_valence_band_eV": null, "below_conduction_band_eV": null}, {"charges": "0/-1", "above_valence_band_eV": null, "below_conduction_band_eV": null}], "formation_energy_with_fermi_level_at_valence_band_top_eV": {"+1": -1.77, "0": null, "-1": 5.84}, "formation_energy_with_fermi_level_in_mid_gap_eV": 0.45, "growth_for_these_energies": {"chemical_potentials_from_elements_at_0_K_eV": {"O": -2.73, "N": -0.29}, "in_equilibrium_with": ["elemental Ge", "solid Ge₃N₄ from the Materials Project", "solid GeO₂ from the Materials Project"]}, "unpaired_electrons": {"+1": 0, "0": 1, "-1": 0}}, "ground_state": {"method": "r²SCAN", "program": "our DFT code", "energy_above_hull_meV_per_atom": 4, "magnetic_order": "none"}, "notes_on_the_results": {"notes": ["Aligned by the mean electrostatic potential, HSE06's valence-band top lies 0.64 eV below r²SCAN's, and its conduction-band bottom 0.34 eV above r²SCAN's, whose gap is 3.45 eV with the supercell's settings. Unless it is said below, a deep level stays put while those edges move, so its depth changes by that edge's shift.", "The charges' crossing (+1/−1) lies 3.80 eV above the valence-band top.", "At a charge of +1, it has 3 Ge at 1.88 to 1.91 Å, where N had 3 Ge at 1.83 Å. At a charge of −1, it has 2 Ge at 1.80 to 1.89 Å, where N had 3 Ge at 1.83 Å (of which 1 Ge is now 2.71 Å away), and lies 1.1 Å off the site. At a charge of 0 the defect has the localised electron. 39% of its orbital is on one Ge, with 31% in all on two O and 13% in all on two N nearby. The Ge's 2 bonds to O, of 1.75 to 1.88 Å, lengthen by between 0.08 and 0.32 Å, and its 2 bonds to N, of 1.82 Å, lengthen by 0.07 Å. At one O, the angle between its two bonds closes from 135° to 118°.", "By these energies the crystal can't form from N₂ and O₂ at 1000 K and 1 bar (−1.03 eV for N and −1.10 eV for O), so, of the growths that its competing phases allow, the one that needs the least of those gases is taken, whether or not it is the best. These energies put the crystal 4 meV per atom above its competing phases of other formulas, which is within the functional's error, so it is taken as level with them, which narrows the chemical potentials' range or fixes them.", "The following capture's numbers are only for information, and aren't settled, since the energy of one of its two charges isn't. At a charge of 0 the defect can capture a hole from the valence-band top, which frees 3.64 eV. The atoms then move, by 3.6 amu^½ Å in mass-weighted distance, and give 1.70 eV to phonons, so the emission peaks at 1.95 eV. Of that relaxation, 0.24 eV is the correction for the cell's size, mostly for the ions' polarisation beyond it. The motion and its forces are only those within the cell. By the forces that set off that motion, the phonons' mean energy is 55 meV, and so the Huang–Rhys factor is 31. That makes the band 0.72 eV wide at half its height in the cold, and 0.81 eV at 300 K. The two states' parabolas cross 0.56 eV up, which is the classical barrier to capture without light. Any error in HSE06's gap passes into these energies.", "At a charge of 0 the electron is loosely trapped. In our tests such ones came out up to 1.1 eV deeper than in HSE06, so that charge's energy and levels aren't settled.", "These numbers aren't settled, and are only for information. The charges that came out stable are +1, 0 and −1. With the Fermi level at the valence-band top, the formation energy came out at 1.88 eV at a charge of 0. A localised carrier's energy is from an orbital of the distorted cell without it, and moves with its band edge from r²SCAN to HSE06. Counted from the valence-band top, the runs put the level (+1/0) at 3.64 eV and the level (0/−1) at 3.96 eV.", "With the Fermi level less than 1.77 eV above the valence-band top its energy is below zero, so it would form until it had pushed the Fermi level back.", "Only the nearest neighbours are listed, so longer bonds may be left out. HSE06 often makes so wide a gap too narrow, by a few tenths of an eV or, in the widest, by over 2 eV, so levels may lie further from one edge or both than is given, and one just inside the true gap may be missed. The edges' error also passes into the formation energies of charged states, and of those with a shallow or localised carrier.", "The remaining notes are on the crystal's structure and ground state.", "Only estimates put some other structures of this formula higher, so one may still be lower. They rest partly on a stored DFT result in VASP's r²SCAN, shifted by a fit to the scale of our DFT code's r²SCAN, and partly on structures that a learned potential relaxed, and DFT didn't."]}, "run_times": {"this_property": ["Our DFT code, r²SCAN single point (10 atoms, 72 k-points): 11 s on 4 vCPUs (AMD EPYC).", "Our DFT code, HSE06 single point with band energies (10 atoms, 48 k-points, bands at 2 k-points): 41 s on 16 vCPUs (AMD EPYC).", "Our DFT code, r²SCAN single point with band energies (10 atoms, 180 k-points, bands at 4 k-points): 15 s on 4 vCPUs (AMD EPYC).", "Our DFT code, r²SCAN DFPT Γ-point phonons, permittivity and Born charges with their ground state (10 atoms, 72 k-points, further k-points of its own for the field's response): 11 s on 16 vCPUs (AMD EPYC).", "pydefect, finite-size charge corrections, 15 runs: 2 to 4 s each on 4 vCPUs, summing to 35 s.", "Its runs, timed or not, include those on the perfect crystal, and any on an element, but not those behind its hull of competing phases."]}}